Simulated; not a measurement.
{"formula": "LaPtIn", "space_group": "Pnma", "property": "orbital make-up of the electronic states", "method": {"name": "r²SCAN, with Löwdin's projections of the states", "program": "our DFT code", "known_error": "In our tests on 61 crystals, our DFT code and VASP agreed within 0.05 eV on a centre and 1 point on a share nine times in ten, but another choice of orbitals often changes a share by 10 to 60% of itself, and typically moves a centre by 0.1 eV, or by 0.3 for an early metal's d and 0.7 for a metal's p."}, "notes": ["Our DFT code projects the states on free atoms' orbitals, made orthogonal by Löwdin's method, and our own script averages over energy, so counts and shares are approximate.", "A shell's centre is the mean energy of the middle 80% of its filled states, over all its element's atoms, and its marks are the means around their 10% and 90% points. Its count includes its share of the bonds, so a formally empty shell has one too.", "Energies are from the Fermi level, and states are counted down to −12 eV, or −17 for La 5d, In 5s and In 5p. A shell may have gaps between its marks, so its centre is a mean and needn't be a level. Weight in a distant band can pull a mark far out, and the centre too.", "Densities of states are of both spins, and are converged to about 5%, except beside narrow peaks and in dips. Those at the Fermi level are averaged over about 0.1 eV, so beside a steep edge they take in its tail.", "The rest of the states lies in shells that aren't named, such as most elements' outer s, or in no orbital, as between the atoms. Most metals' empty p shells aren't projected on, so their neighbours' counts and shares take in part of that weight.", "The d shell of La is wide enough to take in part of the neighbours' states, so its weight in the filled states and at the Fermi level can be too high.", "The f shell of La is empty in the free atom, so its count is mixed in from other states, and its weight in the filled states and at the Fermi level depends much on the projection.", "These states are calculated without spin–orbit coupling, which would split In 5p and Pt 5d."], "structure": {"cell": {"a": 7.359, "b": 4.63, "c": 8.433}, "sites": [["La", "4c", 0.0377, 0.25, 0.1808], ["Pt", "4c", 0.2582, 0.25, 0.8839], ["In", "4c", 0.1427, 0.25, 0.5643]], "relaxed_in": "r²SCAN", "starting_structure": "a calculated one from the Alexandria database"}, "values": {"filled_shells": {"La 5d": {"electrons_per_atom": 2.1, "centre_eV": -2.67, "lower_mark_eV": -5.8, "upper_mark_eV": -0.4}, "La 4f": {"electrons_per_atom": 0.2, "centre_eV": -2.08, "lower_mark_eV": -4.1, "upper_mark_eV": -0.3}, "Pt 5d": {"electrons_per_atom": 8.9, "centre_eV": -3.46, "lower_mark_eV": -4.3, "upper_mark_eV": -2.5}, "In 5s": {"electrons_per_atom": 1.2, "centre_eV": -5.89, "lower_mark_eV": -7.8, "upper_mark_eV": -1.8}, "In 5p": {"electrons_per_atom": 2.0, "centre_eV": -2.71, "lower_mark_eV": -5.6, "upper_mark_eV": -0.5}}, "states_at_the_fermi_level_per_eV_per_atom": 0.5, "mean_states_per_eV_per_atom_in_ranges_from_the_fermi_level": {"−1.5 to 0 eV": 0.49, "−0.3 to 0 eV": 0.37, "0 to 0.3 eV": 0.56, "0 to 1.5 eV": 0.68}, "shares_at_the_fermi_level_percent": {"La 5d": 45, "In 5p": 25, "Pt 5d": 10, "La 4f": 5, "In 5s": 3, "the rest": 12}, "states_at_the_fermi_level_per_eV_per_atom_of_its_element": {"La 5d": 0.68, "La 4f": 0.081, "Pt 5d": 0.15, "In 5s": 0.048, "In 5p": 0.38}}, "ground_state": {"method": "r²SCAN", "program": "our DFT code", "energy_above_hull_meV_per_atom": 17, "magnetic_order": "none"}, "notes_on_the_results": {"notes": ["Within 1.5 eV of the Fermi level the density of states, per eV and atom and averaged over about 0.1 eV, is highest (1.02) at +1.35 eV. Within 1.5 eV of the Fermi level it is lowest (0.27) at −0.25 eV.", "The remaining notes are on the crystal's structure and ground state.", "The crystal lies 17 meV per atom above another structure of this formula, one from the Materials Project in space group P-62m."]}, "run_times": {"this_property": ["Our DFT code, r²SCAN single point with density of states (12 atoms, 200 k-points, 1,008-point k-mesh for the density of states): 38 s on 16 vCPUs (Intel Xeon)."]}}